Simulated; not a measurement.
{"property": "binding of a point defect to a dislocation", "host": "InP", "host_structure": "zinc-blende", "dislocation": "perfect 60° dislocation", "burgers_vector": "1/2⟨110⟩, 4.18 Å long", "line": "⟨110⟩", "glide_plane": "{111}", "core": "In core", "form": "glide set, with a 5/7 ring and a single period (rings as seen along the line)", "defect": "Ge in place of P", "series": ["Substitutes for P, and its vacancy, at the perfect 60° dislocation (In core) in InP, by defect", "Ge in place of P at the dislocations of InP, by dislocation"], "definition": "The defect's energy in the perfect crystal less that at its best place found at the core, each over the same cell without it, so that a positive value means attraction. The defect is defined by the atoms added and removed, and may take any shape. The main value has the Fermi level at the middle of each method's own gap, and on each side the charge that HSE06 makes stable there, among those found. The cores' own bands keep their filling.", "cell": "A periodic cell of 576 atoms, 16.7 Å long along the line, has two straight dislocations of opposite sign. Each lies 20 Å from the nearest other, and the cell was strained to cancel its mean stress, except along the line. They were begun undissociated, and the cell is too small for widely split partials. The two cores are chemically unlike, and can carry opposite charges, which shifts each one's electrostatic potential. One dislocation takes the defect.", "method": "Plane-wave PAW DFT in our DFT code, at 0 K, with no vibrations or spin–orbit coupling. Every run has a cutoff of 330 eV (the middle of its fade, and below the program's default for many elements) and Gaussian smearing of 0.01 eV. r²SCAN relaxed the structures, at its own lattice. The values in HSE06 and a dielectric-dependent r²SCAN hybrid (10.3% exact exchange, which is 1/ε∞ in r²SCAN) are single points on those. Each supercell's energy follows our DFT code's search for lower electronic states, magnetic ones included. The reference is a perfect supercell of 576 atoms with the same length along the line. Forces are under 0.02 eV/Å, at the k-point (¼, ¼, ¼). Charged cells have Kumagai and Oba's correction, with r²SCAN's static permittivity (a mean of 12.7), and the two cells are aligned by the potential at the atoms farthest from the cores. A charge counts only where our own test finds its carriers bound to the defect, and not spread through the cell or along a core. A carrier that only a hybrid's own relaxation would trap is missed.", "search": "At the core the learned potential PET-MAD made 57 relaxations, from unlike sites and from random leaps. At each charge of the main search another learned potential relaxed 37 starts. DFT relaxed 19 structures: the lowest of those and some sites picked for their strain or bonding, and at other charges its own lowest and some with a bond opened. The perfect crystal was searched likewise, with 7 in DFT.", "known_errors": "This kind of calculation missed its small check against measurements. In Si, r²SCAN binds neutral O 44% and neutral B 90% more strongly than measured, and neutral Au 53% more weakly, though measurements average over sites. A weaker check of sites, mostly against images of nitride alloys, passed with 9 of 10: in eight cases in GaN, AlN and diamond (four from one experiment) r²SCAN puts the solute on the observed side of the core, as its size alone would, and in GaN it picks the dislocation that gathers more Al, but not the one that gathers more Mg. Binding energies in other hosts, and the charge levels, are unchecked. In 15 repeats, a cell with 1.8 times the atoms changed r²SCAN's binding by 0.025 eV (3%) on average, and by up to 0.08 eV (20%) for a charged dopant in GaAs. In 5, a longer line changed it by 0.016 eV (1%) on average. In 29 random cases, two searches from different seeds, one twice as wide and neither with exchanges of atoms, gave main values within 0.05 eV in 25. For a vacancy and an interstitial in SiC they differed by 0.6 and 0.7 eV (19 and 66%). In 6 cases the energy at some charge differed by over 0.1 eV, so the other charges and the levels are less sure. On 67 bindings in 14 semiconductors, r²SCAN in VASP differed by 0.024 eV (2%) on average, and at most by 0.18 eV (43%), for Cu in InP. That leaves out five in which VASP ended in another spin state, and those in which it gave no value. In 58 tests of r²SCAN, PBEsol and RPBE on small cells, these settings gave forces within 0.5% of those at 600 eV with the default cores.", "doubts": ["A charged defect's binding here includes the electrostatic potential of a charged line, which depends on the distance to the other core, and in a real crystal on its screening."], "charge": {"at_the_core": -1, "in_the_perfect_crystal": -1}, "binding_energy_eV": {"r²SCAN": 0.8, "HSE06": 0.84, "dielectric-dependent r²SCAN hybrid": 0.82}, "agreement": "All find attraction. They span 0.04 eV, or 5% of their mean size.", "by_charge": {"+3": {"r²SCAN at the core": "leaves holes in a band", "r²SCAN in the perfect crystal": "leaves holes in a band"}, "+2": {"r²SCAN at the core": "not calculated", "r²SCAN in the perfect crystal": "leaves holes in a band"}, "+1": {"r²SCAN at the core": "5 In at 2.59–2.99 Å, 0.0 μB", "r²SCAN in the perfect crystal": "4 In at 2.57–2.63 Å, 0.0 μB", "binding_eV": {"r²SCAN": 0.94}}, "0": {"r²SCAN at the core": "4 In at 2.56–2.74 Å, 1.0 μB, and metastable, as freeing carriers to a band gains 0.17 eV", "r²SCAN in the perfect crystal": "4 In at 2.57–2.62 Å, 1.0 μB"}, "−1": {"r²SCAN at the core": "4 In at 2.60–2.69 Å, 0.0 μB", "r²SCAN in the perfect crystal": "4 In at 2.56 Å, 0.0 μB", "binding_eV": {"r²SCAN": 0.8, "HSE06": 0.84}}}, "charge_levels": {"about": "Transitions between the charges that count, in eV above the perfect crystal's valence edge, so with no shallow, hydrogen-like ones. HSE06 has only the charges that r²SCAN makes stable, or nearly so, in or near its gap, at the core or in the crystal. The core's are given only within the window in which the clean core stays neutral, as judged by the clean array's bands and by opening or forming a bond to trap two carriers, with like trials of one.", "r²SCAN": {"crystal's_gap": 1.03, "in_the_perfect_crystal": {"0/−1": 0.12}, "window": [0.22, 0.89], "at_the_core": "none found", "binding_eV_with_the_Fermi_level_at_the_window's_ends": [0.8, 0.8]}, "HSE06": {"crystal's_gap": 1.36, "in_the_perfect_crystal": {"0/−1": 0.22}, "window": [0.24, 1.2], "at_the_core": {"+1/−1": 0.35}, "binding_eV_with_the_Fermi_level_at_the_window's_ends": [1.06, 0.84]}}, "by_place": {"about": "r²SCAN's binding at each unlike place that it relaxed, with the charge −1 there and in the perfect crystal.", "columns": ["x from the core's middle (Å)", "y", "the clean site's volume (% over the crystal's)", "nearest atoms", "binding (eV)"], "rows": [[0.2, -3.3, 14.2, "4 In at 2.60–2.69 Å", 0.8], [-3.8, -3.6, 3.0, "4 In at 2.59–2.64 Å", 0.42], [3.9, -3.6, 2.5, "4 In at 2.57–2.65 Å", 0.41], [3.3, -0.1, 0.2, "4 In at 2.55–2.68 Å", 0.33], [-2.1, -0.2, 0.7, "4 In at 2.51–2.62 Å", 0.32], [-10.0, 10.1, -0.1, "4 In at 2.56 Å", 0.04, "between the dislocations"], [-0.3, 3.2, -4.7, "5 In at 2.56–3.18 Å", -0.02], [2.1, -0.2, 0.2, "4 In at 2.53–2.59 Å", -0.46]]}, "structures_in_r²SCAN": {"about": "Of the main states. Atoms are given in Å from the guest, with z along the line, and at the core y normal to {111}. The crystal's nearest neighbours are 2.56 Å apart. A Löwdin charge depends on its basis, and suits only a comparison of the two places.", "clean_core": {"period_ang": 4.18, "in_8.35_ang_of_line": {"rings_of_3_4_5_or_7_atoms": {"5": 2, "7": 6}, "atoms_without_their_four_usual_neighbours": {"In bonded to 1 In and 2 P": 2, "In bonded to 1 In and 3 P": 2}}, "shortest_and_longest_bonds_ang": {"In–P": [2.48, 2.73], "In–In": [2.75, 2.75]}, "least_and_greatest_bond_angle_deg": [92, 144]}, "at_the_core": {"ang_from_the_core's_middle": 3.3, "side": "away from the extra half-plane (stretched)", "clean_site's_Voronoi_volume_percent_over_the_crystal's": 14.2, "clean_site's_neighbours": {"In": 4}, "electron's_potential_energy_at_the_clean_site_over_the_far_atoms'_eV": -0.45, "nearest_atoms": "4 In at 2.60–2.69 Å", "ang_off_its_site": 0.06, "host_atoms_that_moved_over_0.3_bonds": 0, "Lowdin_charge_e": -0.34, "moment_added_to_the_cell_muB": 0.0, "charge_correction_eV": 0.05, "atoms": ["Ge 0.00 0.00 0.00", "In -1.50 0.63 2.03", "In -0.07 -2.67 0.10", "In -1.48 0.65 -2.13", "In 2.59 0.65 0.33", "P -0.04 -0.04 -4.19", "P 3.82 -0.28 -1.75", "P -0.03 -0.05 4.21", "P -2.33 3.12 1.65", "P 1.13 -3.67 -1.96", "P 1.13 -3.66 2.22", "P -3.95 -0.27 2.00", "P -2.51 -3.68 0.05", "P -3.93 -0.27 -2.21", "P 3.81 -0.28 2.42"]}, "in_the_perfect_crystal": {"nearest_atoms": "4 In at 2.56 Å", "ang_off_its_site": 0.0, "host_atoms_that_moved_over_0.3_bonds": 0, "Lowdin_charge_e": -0.38, "moment_added_to_the_cell_muB": 0.0, "charge_correction_eV": 0.05, "atoms": ["Ge 0.00 0.00 0.00", "In -1.21 0.85 2.09", "In -1.21 0.85 -2.09", "In 0.00 -2.56 0.00", "In 2.41 0.85 0.00", "P -0.01 0.00 4.20", "P -0.01 0.00 -4.20", "P 2.44 3.43 0.00", "P -1.22 3.43 2.11", "P -1.22 3.43 -2.11", "P -2.42 -3.44 0.00", "P 3.65 0.01 2.09", "P 1.21 -3.44 2.09", "P 1.21 -3.44 -2.09", "P 3.65 0.01 -2.09", "P -3.64 0.01 2.11", "P -3.64 0.01 -2.11"]}}, "run_times": ["r²SCAN relaxation of the host alone in the dipole's cell, with a search for lower electronic states, in our DFT code (576 atoms): 53 s on one H200.", "a search of a defect's sites and shapes, with the learned potential PET-MAD, 2 runs (576 atoms): 135 to 309 s each on 16 vCPUs (AMD EPYC 9755, Intel Xeon).", "r²SCAN relaxation of the defect in the dipole's cell, with a search for lower electronic states, in our DFT code, 19 runs (576 atoms): 54 to 516 s each on one H100.", "relaxations with a learned potential, and not DFT, 9 runs (576 atoms): 4 to 8 s each on one shared H100.", "r²SCAN relaxation of the host after the guest has left, in the dipole's cell, with a search for lower electronic states, in our DFT code, 3 runs (576 atoms): 57 to 81 s each on one H100.", "HSE06 single point of the defect in the dipole's cell, with a search for lower electronic states, in our DFT code, 2 runs (576 atoms): 120 to 134 s each on one H100.", "HSE06 single point of the host alone in the dipole's cell, with a search for lower electronic states, in our DFT code (576 atoms): 116 s on one H100.", "r²SCAN relaxation of carriers that the clean core traps, in the dipole's cell, with a search for lower electronic states, in our DFT code, 6 runs (576 atoms): 145 to 476 s each on one H100.", "HSE06 single point of carriers that the clean core traps, in the dipole's cell, with a search for lower electronic states, in our DFT code, 3 runs (576 atoms): 125 to 128 s each on one H100.", "dielectric-dependent r²SCAN hybrid single point of the defect in the dipole's cell, with a search for lower electronic states, in our DFT code (576 atoms): 158 s on one H100.", "dielectric-dependent r²SCAN hybrid single point of the host alone in the dipole's cell, with a search for lower electronic states, in our DFT code (576 atoms): 153 s on one H100.", "r²SCAN relaxation of the host alone in the perfect supercell, with a search for lower electronic states, in our DFT code (576 atoms): 46 s on one H100.", "r²SCAN relaxation of the defect in the perfect supercell, with a search for lower electronic states, in our DFT code, 5 runs (576 atoms): 52 to 182 s each on one H200.", "r²SCAN relaxation of the defect in the perfect supercell, with a search for lower electronic states, in our DFT code, 2 runs (576 atoms): 97 to 125 s each on one H100.", "HSE06 single point of the defect in the perfect supercell, with a search for lower electronic states, in our DFT code, 3 runs (576 atoms): 107 to 338 s each on one H200.", "HSE06 single point of the host alone in the perfect supercell, with a search for lower electronic states, in our DFT code (576 atoms): 111 s on one H200.", "dielectric-dependent r²SCAN hybrid single point of the defect in the perfect supercell, with a search for lower electronic states, in our DFT code (576 atoms): 157 s on one H100.", "dielectric-dependent r²SCAN hybrid single point of the host alone in the perfect supercell, with a search for lower electronic states, in our DFT code (576 atoms): 148 s on one H200."]}